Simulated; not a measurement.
{"formula": "Sr2V0.25Ru0.75O4", "space_group": "I4/mmm", "property": "random alloy", "of": {"alloy": "Sr2V1-xRuxO4", "x": 0.75}, "method": {"name": "r²SCAN+U (U = 1 eV on V) on a special quasirandom cell of 112 atoms, at 0 K and without the entropy of mixing; the gap is HSE06's without spin–orbit coupling, from that cell's highest filled level to its lowest empty one", "program": "The DFT code, and icet 4.0 for the arrangement", "known_error": "In our tests on 44 magnetic insulators of 3d metals, HSE06 missed the measured gap, mostly an edge of absorption, by 0.7 eV on average, and was usually too wide."}, "notes": ["The gap is that of one small arrangement, whose outermost levels may lie on a few atoms, so it can differ in a larger cell.", "In our tests two codes' mixing energies differed by up to 1.3 meV per atom, which here would be 0.05 eV in the interaction parameter.", "HSE06 can hold up the moments of an open d shell, and open a false gap in a compound that is really a metal, or make a real gap far too wide.", "r²SCAN+U can choose the wrong magnetic order for an end member, or give one to a crystal that really has none.", "Spin–orbit coupling is left out, though it is strong on Ru, and can change or remove the moments, and with them the order and any gap.", "The cell holds only 4 V atoms, so it is a rough stand-in for a random alloy.", "The distances are means over each shared site's 6 nearest atoms.", "The formation energy is relative to fcc Sr (ferromagnetic in r²SCAN, unlike the real metal; the moments lower that metal by about 8 meV per Sr atom), hcp Ru, V's fitted energy and O₂'s fitted energy."], "caution": "Some of these results are doubtful; see the notes after them.", "values": {"band_gap_eV": 1.13, "mixing_energy_meV_per_atom": 1.7, "interaction_parameter_eV_per_shared_site": 0.062, "formation_energy_eV_per_atom": -2.58, "net_spin_moment_μB_per_atom": 0.0, "mean_sizes_of_spin_moments_in_atomic_spheres_μB": {"Ru": 0.9, "V": 0.85, "O": 0.05}, "density_g_per_cm3": 5.73, "volume_Å3_per_atom": 13.56, "volume_above_vegards_law_percent": -0.5, "mean_nearest_neighbour_distances_Å": {"V–O": 1.94, "Ru–O": 1.98}}, "structure": {"cell": {"a": 3.871, "c": 12.673}, "sites": [["Sr", "4e", 0, 0, 0.3541], [{"V": 0.25, "Ru": 0.75}, "2a", 0, 0, 0], ["O", "4c", 0, 0.5, 0], ["O", "4e", 0, 0, 0.1606]], "relaxed_in": "r²SCAN+U", "starting_structure": "one between the relaxed Sr2VO4 and Sr2RuO4, both begun in the structure of Sr2VO4, which is a measured one from the Crystallography Open Database"}, "ground_state": {"method": "r²SCAN+U", "program": "dft", "energy_above_hull_meV_per_atom": 26}, "notes_on_the_results": {"notes": ["Those differ slightly, which adds to the error of any difference between the runs, and can by itself fail a check.", "One of its two starts of the spins gave no result, and may have been far lower, so its energies are only upper limits.", "By a learned potential, Sr2RuO4 would distort in this structure and gain 5 meV per atom. Its energy and volume leave that out, while the alloy's cell was free to distort, so the mixing energy may be too low, and the departure from Vegard's law may be the distortion's.", "Among measured and predicted phases the hull is of Sr2RuO4 (Cmce), Sr3V2O8 (R-3m), Sr4RuO6 (R-3c) and Ru, and lies 24 meV per atom below the end members in this structure, from which the mixing energy is taken.", "The cell's spins were started in the antiferromagnetic order that was found for Sr2VO4, with its ions' orbitals filled as in the end members. Another cell, which was started in Sr2RuO4's order, gave no result. No other start was tried, so a lower state may exist, and a real alloy's spins may be disordered. The mixing energy is taken from each end member's own lowest state, which for Sr2RuO4 is ferromagnetic.", "Sr2VO4 has no spin on some or all of the sites of O, whose spins were started all parallel, which needn't be their own order.", "A U can give moments to a compound with one d electron that really has none, as it does the metal SrVO₃, and VO₂, whose ions really pair. An end member here has similarly small moments, so the alloy's values may share that doubt.", "The structure is the supercell's average, in Sr2VO4's symmetry, and the atoms lie up to 0.13 Å from its sites. A learned potential took the relaxation's first steps, and DFT finished it."]}, "run_times": {"this_property": ["r²SCAN+U single point, 20 runs: from 5 s (7 atoms, 100 k-points, spin-polarised) to 1.9 min (14 atoms, 256 k-points, spin-polarised) on 4 vCPUs, summing to 7.6 min.", "r²SCAN+U single point (14 atoms, 144 k-points, spin-polarised, light settings): 7 s on 16 vCPUs (AMD EPYC).", "r²SCAN+U single point (14 atoms, 50 k-points, spin-polarised): 3 s on one H100 GPU.", "r²SCAN+U search for the lowest filling of the orbitals, 5 runs (spin-polarised, light settings): from 4 s to 21 min (both of those: 14 atoms, 3×3×3 k-mesh) on 4 vCPUs, summing to 27 min.", "r²SCAN+U relaxation, 2 runs (spin-polarised): 24 s (7 atoms, 243 k-points, 7 steps) and 77 s (14 atoms, 120 k-points, 16 steps) on 4 vCPUs (Intel Xeon).", "r²SCAN+U relaxation, 2 runs (14 atoms, spin-polarised): 4 s (120 k-points, 3 steps) and 4 s (200 k-points, 6 steps) on one H100 GPU.", "r²SCAN+U relaxation, 2 runs (14 atoms, spin-polarised): 17 s (200 k-points, 2 steps) and 40 s (120 k-points, 14 steps) on 16 vCPUs (AMD EPYC).", "r²SCAN+U single point (14 atoms, 48 k-points, spin-polarised): 49 s on 4 vCPUs (Intel Xeon Platinum 8375C).", "r²SCAN+U single point with band energies, 3 runs (14 atoms, 200 k-points, spin-polarised): from 22 s (bands at 17 k-points) to 68 s (bands at 128 k-points) on 4 vCPUs (Intel Xeon), summing to 2.1 min.", "The learned potential PET-MAD, first guess at the structure, which DFT may not use (7 atoms): 16 s on 4 vCPUs (AMD EPYC).", "r²SCAN single point, 7 runs: from 5 s (7 atoms, 288 k-points, light settings) to 21 s (14 atoms, 144 k-points, spin-polarised, light settings) on 4 vCPUs (AMD EPYC), summing to 87 s.", "r²SCAN single point, 5 runs (spin-polarised): from 8 s (14 atoms, 144 k-points, light settings) to 95 s (28 atoms, 400 k-points) on 16 vCPUs (AMD EPYC), summing to 2.5 min.", "r²SCAN relaxation, 3 runs (spin-polarised): from 9 s (7 atoms, 400 k-points, 6 steps) to 35 s (28 atoms, 120 k-points, 5 steps) on 16 vCPUs (AMD EPYC), summing to 56 s.", "r²SCAN single point with band energies, 2 runs (7 atoms, 1,600 k-points, spin-polarised): 10 s (bands at 7 k-points) and 15 s (bands at 210 k-points) on 16 vCPUs (AMD EPYC).", "The learned potential PET-OMat, relaxations of the shaken end members, with the choice of their supercell, 2 runs: 67 s (112 atoms) and 74 s (105 atoms) on 4 vCPUs (Intel Xeon).", "icet and the learned potential PET-OMat, search for a special quasirandom structure, and its relaxation to start DFT from, 2 runs: 68 s (105 atoms) and 71 s (112 atoms) on 4 vCPUs (Intel Xeon).", "r²SCAN+U relaxation, unconverged, 5 runs (105 atoms, 36 k-points, spin-polarised, 6 steps): 99 min to 9.5 h each on 32 vCPUs, summing to 18 h.", "r²SCAN+U relaxation, with its SCF unconverged (105 atoms, 36 k-points, spin-polarised): 56 min on 32 vCPUs (AMD EPYC).", "r²SCAN+U relaxation, unconverged, 5 runs (105 atoms, 36 k-points, spin-polarised, 6 steps): 41 to 58 min each on 16 vCPUs (AMD EPYC), summing to 4.2 h.", "r²SCAN+U relaxation, unconverged (112 atoms, 48 k-points, spin-polarised, 7 steps): 42 min on 32 vCPUs (AMD EPYC).", "r²SCAN+U relaxation (112 atoms, 48 k-points, spin-polarised, 7 steps): 25 min on 32 vCPUs (AMD EPYC).", "r²SCAN+U single point (112 atoms, 75 k-points, spin-polarised): 13 min on 32 vCPUs (AMD EPYC).", "r²SCAN+U single point with band energies, 2 runs (112 atoms, 75 k-points, spin-polarised): 22 min (bands at 74 k-points) and 23 min (bands at 96 k-points) on 32 vCPUs (AMD EPYC).", "HSE06 single point with band energies (112 atoms, 4 k-points, bands at 3 k-points, spin-polarised): 6.0 h on 32 vCPUs (Intel Xeon).", "PBEsol+U single point, 2 runs (112 atoms, 4 k-points, spin-polarised): 55 s to 2.0 min each on 16 vCPUs (AMD EPYC).", "PBEsol+U search for the lowest filling of the orbitals (112 atoms, 4 k-points, spin-polarised, light settings): 82 min on 16 vCPUs (AMD EPYC).", "HSE06 single point with band energies (112 atoms, 4 k-points, bands at 3 k-points, spin-polarised): 18 min on 32 vCPUs (Intel Xeon).", "Together these used 970 vCPU-hours and 11 s of an H100.", "Its runs, timed or not, include those on its pure end members."]}}